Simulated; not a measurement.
{"formula": "La2Pt3AlSn4", "space_group": "P-4m2", "property": "electric field gradients and quadrupole couplings", "method": {"name": "r²SCAN", "program": "dft", "known_error": "These runs use's own PAW data, which differ from the ground state's."}, "notes": ["The gradients are for atoms at rest. Vzz is the tensor's principal value of largest size. A coupling is the size of eQVzz/h, for the isotope's tabulated quadrupole moment Q (Stone, IAEA, INDC(NDS)-0833, 2021). A site's number counts its element's sites in the structure's order.", "Spin–orbit coupling is left out, which can move the gradients at and beside Pt and Sn. In our tests it moved some heavy elements' by next to nothing, and Bi's in Bi₂Se₃ by over half."], "caution": "Some of these results are doubtful; see the notes after them.", "values": {"sites": {"La": {"Vzz_1e21_V_per_m2": 6.91, "asymmetry": 0.23, "isotope": "139La", "quadrupole_coupling_size_MHz": 34.4, "highest_NQR_line_MHz": 7.33}, "Pt1": {"Vzz_1e21_V_per_m2": -13.6, "asymmetry": 0.0, "Vzz_axis": "along c"}, "Pt2": {"Vzz_1e21_V_per_m2": -6.03, "asymmetry": 0.0, "Vzz_axis": "along c (towards a neighbouring Sn)"}, "Al": {"Vzz_1e21_V_per_m2": -2.23, "asymmetry": 0.0, "isotope": "27Al", "quadrupole_coupling_size_MHz": 7.89, "highest_NQR_line_MHz": 2.37}, "Sn1": {"Vzz_1e21_V_per_m2": -11.7, "asymmetry": 0.0}, "Sn2": {"Vzz_1e21_V_per_m2": -11.9, "asymmetry": 0.0}, "Sn3": {"Vzz_1e21_V_per_m2": 3.57, "asymmetry": 0.54}}}, "structure": {"cell": {"a": 4.489, "c": 11.334}, "sites": [["La", "2g", 0, 0.5, 0.2499], ["Pt", "1a", 0, 0, 0], ["Pt", "2g", 0, 0.5, 0.631], ["Al", "1b", 0.5, 0.5, 0], ["Sn", "1c", 0.5, 0.5, 0.5], ["Sn", "1d", 0, 0, 0.5], ["Sn", "2g", 0, 0.5, 0.8619]], "relaxed_in": "r²SCAN", "starting_structure": "a guess, made by putting other elements into a known structure and scaling its cell"}, "ground_state": {"method": "r²SCAN", "program": "dft", "energy_above_hull_meV_per_atom": 103, "magnetic_order": "none"}, "notes_on_the_results": {"notes": ["By Löwdin's projections in the DFT code, Pt1's d orbitals hold 9.11 electrons, and dxy + dx²−y² − (dxz + dyz)/2 − dz² is +0.04, with z along the axis of Vzz; Pt2's d orbitals hold 9.06 electrons, and dxy + dx²−y² − (dxz + dyz)/2 − dz² is −0.03, with z along the axis of Vzz. These counts move charge from anions to cations, so they compare only between sites with like neighbours, and to about 0.03 electron. A positive imbalance makes Vzz more positive, but uneven p orbitals, which aren't counted, often outweigh it.", "The gradient at Pt1 and Pt2 is what is left of large parts that cancel.", "At La, Al, Sn1, Sn2 and Sn3, a coarser mesh of k-points may change the gradient by up to a quarter, or by 0.04 × 10²¹ V/m² where it is small.", "We haven't compared a gradient at Pt1 and Pt2 with measurement, so the known error doesn't cover it."]}, "run_times": {"this_property": ["r²SCAN single point with electric field gradients (10 atoms, 1,620 k-points): 68 s on 4 vCPUs (Intel Xeon).", "r²SCAN single point with electric field gradients on a coarser k-mesh as a check (10 atoms, 784 k-points): 3.8 min on 4 vCPUs (Intel Xeon).", "r²SCAN single point (10 atoms, 384 k-points): 49 s on 4 vCPUs (Intel Xeon).", "Together these used 23 vCPU-minutes."]}}